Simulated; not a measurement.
{"material": "amorphous SiO₂/largely crystalline HfO₂ with an oxide layer of Ce, at 3.6×10¹⁴ cations/cm²", "family": "thinner and thicker dipole layers between amorphous silica and largely crystalline hafnia", "design": {"dopant": "Ce", "codopant": null, "share": 50, "cations": 4}, "added_cations_1e14_per_cm2": {"Ce": 3.63}, "method": "Learned potentials made this structure. NEP89 quenched the two films, and PET-MAD relaxed them, and then, with every mass set to 25 u, melted the middle of the stack at 5000 K, held it at 3200 K for 4.5 ps, cooled it to 1400 K in 9 ps and then to 100 K, and relaxed it. r²SCAN at 500 eV (PAW, Γ point, dipole correction) then relaxed it for up to 12 steps, towards 0.12 eV/Å. Atoms tagged 0 stayed where the potentials put them, and those tagged 2 moved as one body. The undoped stacks' and crystalline oxides' values were calculated beforehand in the DFT code, with the same PAW files. A threshold shift is the vacuum step of a blank, which is the same stack with a layer of HfO₂, less this stack's. The blank's layer has as many cations as this one. What HSE06 adds to the blank is taken from a blank with eight. No cell was tested for whether bonds still join the silica to the hafnia.", "check_against_measurements": "At this dose the method failed its check. With La, Al and Y, mean shifts from the blank were 0.165 V off, where predicting no shift gives 0.166, though the three came out in the measured order. From the stack with no layer, which wasn't the check's zero, they were 0.05 V off. The measured values were interpolated or scaled from other doses, and the other elements and quantities are unchecked at this one. No measured shift was compared for Ce.", "limits": "There is no silicon channel, gate metal or fixed charge, and the layer was put at the interface by hand. The potentials have no explicit long-range electrostatics. PET-MAD's energies favour large dipoles more than r²SCAN's do, so it probably exaggerates differences between layers. The slab's free faces can set its gap. The melt's height is fixed by an assumed volume for each oxide, which the added thickness mostly repeats.", "note": "This is one small glass. Its step scatters from glass to glass by 0.6 to 1.2 V, depending on the layer, so only the mean of many is a prediction. A state's shares are as the DFT code divides it among the atoms, and another division would give other shares.", "zero_of_the_shifts": "The blank only adds HfO₂ to HfO₂, which should shift nothing, yet its vacuum step lies 0.21 ± 0.05 V from that of the stack with no layer, for an unknown cause. So the zero of these shifts is unsure by about that much, and those from the blank were mostly more negative than the measured ones.", "threshold_shift_of_all_cells_V": {"mean": -0.343, "standard_error": 0.061, "cells": 125, "mean_from_the_stack_with_no_layer": -0.133}, "r2SCAN": {"vacuum_step_hafnia_less_silica_eV": -0.495, "slab_gap_eV": 0.237, "highest_filled_state_shares": {"O": 0.96, "Si": 0.0, "Hf": 0.04, "Ce": 0.0}, "lowest_empty_state_shares": {"O": 0.03, "Si": 0.0, "Hf": 0.0, "Ce": 0.97}, "threshold_shift_V": -1.348, "largest_force_left_eV_per_angstrom": 0.1, "dopants": {"Ce": {"effective_coordination_number": 4.77, "oxygen_bond_angstrom": 2.203, "share_of_its_oxygens_on_Si": 0.38, "share_of_its_oxygens_on_Hf": 0.56}}, "Si_O_Si_bridges": 42, "oxygens_on_one_Si": 12, "O_O_bonds": 0}, "structure_from_the_learned_potentials": {"cell_angstrom": [10.5, 10.5, 28.0], "elements": "O Si O Si O O O Si Si Si Si O O O O O O O Si O O O O O O O O Si Si O O O Si Si Si Si O O O O O Si O Si Si O O Si O O O Si Si Si O O Si O O O O O O O O O O Si Si O O Si O O O Hf Hf O O O O Hf Hf O O Hf O O O Hf Hf O Hf O O O O O O Hf Hf Hf O Hf Hf O O O O O O O O O Hf Hf Hf O O O O Hf Hf O O O Hf O O Hf O Hf Hf O Hf O O O O Hf O O O O O O O O Ce O O Ce O Ce Ce O", "tags": "000111001000100001110011001000101100001100001110000111111100111110111110122111221122221221111121112222111211111111122221222222111121212122122222111111111111", "positions_angstrom": [[5.39, 8.342, 5.768], [2.246, 3.444, 5.851], [2.34, 6.485, 7.835], [1.523, 8.628, 11.679], [9.112, 5.28, 10.592], [0.878, 4.052, 19.194], [1.194, 2.421, 5.134], [0.856, 8.887, 6.35], [7.801, 4.481, 10.027], [4.861, 2.137, 6.466], [2.404, 6.354, 6.206], [0.125, 1.775, 7.459], [8.182, 1.636, 12.892], [1.341, 10.381, 5.912], [5.27, 7.155, 8.083], [6.27, 3.005, 6.478], [5.158, 4.375, 8.326], [3.153, 3.731, 9.976], [0.579, 0.551, 10.451], [5.96, 7.157, 12.374], [3.773, 2.955, 5.559], [7.704, 4.504, 8.362], [10.116, 3.215, 13.918], [5.139, 2.193, 10.362], [3.962, 6.274, 5.838], [1.108, 8.76, 7.947], [2.671, 8.322, 12.77], [6.443, 4.4, 7.331], [5.823, 9.786, 6.381], [7.312, 9.922, 5.792], [7.79, 0.356, 10.499], [1.628, 7.661, 5.611], [5.662, 5.604, 12.007], [8.454, 1.647, 11.315], [0.986, 2.712, 8.439], [5.941, 8.342, 8.939], [6.418, 5.698, 6.338], [5.719, 9.681, 8.01], [1.734, 10.273, 11.318], [6.024, 8.052, 16.561], [4.353, 1.982, 8.017], [0.433, 1.247, 5.955], [5.031, 0.62, 5.908], [8.786, 10.09, 6.345], [8.992, 2.1, 14.264], [4.993, 8.69, 10.176], [0.065, 8.294, 12.219], [1.553, 7.498, 8.849], [9.752, 8.802, 6.082], [9.444, 0.815, 5.493], [1.853, 4.984, 5.516], [2.775, 4.632, 11.315], [0.088, 5.302, 9.922], [5.934, 8.56, 13.216], [10.097, 9.83, 9.937], [2.346, 3.98, 12.709], [3.033, 8.707, 14.307], [5.42, 9.937, 12.484], [0.121, 3.906, 9.086], [8.699, 10.322, 7.96], [7.551, 8.453, 9.373], [6.515, 5.221, 10.656], [6.127, 4.62, 13.198], [0.156, 6.666, 9.071], [1.476, 1.544, 9.501], [2.088, 3.343, 7.45], [1.39, 5.386, 10.871], [8.521, 9.801, 9.466], [4.474, 3.137, 9.206], [7.918, 2.956, 10.543], [7.435, 8.718, 13.736], [5.295, 6.881, 6.481], [3.928, 9.166, 17.896], [7.723, 0.518, 22.862], [7.395, 9.268, 21.049], [2.106, 9.234, 18.516], [5.948, 9.286, 18.103], [6.102, 5.534, 17.035], [10.164, 0.523, 22.811], [4.866, 9.275, 20.853], [0.938, 9.814, 17.046], [6.538, 4.375, 15.146], [1.033, 4.018, 21.338], [2.472, 4.017, 22.864], [4.913, 7.523, 22.811], [8.869, 5.768, 22.438], [6.885, 0.294, 16.891], [7.723, 4.018, 22.866], [2.146, 2.268, 21.05], [3.515, 3.48, 16.364], [4.432, 6.9, 16.077], [8.536, 1.183, 18.633], [1.353, 5.661, 18.084], [4.699, 8.361, 14.335], [2.473, 0.517, 22.864], [2.656, 7.622, 15.443], [9.837, 0.848, 14.95], [3.586, 3.738, 18.448], [7.395, 2.27, 21.05], [3.618, 5.768, 22.439], [3.618, 9.267, 22.438], [6.283, 4.02, 21.339], [7.829, 2.78, 15.172], [9.829, 2.745, 18.639], [5.107, 5.507, 18.792], [2.145, 9.268, 21.049], [5.53, 2.954, 16.443], [6.042, 7.348, 19.171], [1.379, 7.481, 19.136], [7.875, 5.894, 15.125], [5.495, 0.865, 18.969], [8.307, 3.643, 17.847], [3.114, 1.529, 17.133], [1.987, 0.576, 19.351], [1.167, 4.312, 14.283], [1.032, 0.518, 21.338], [8.869, 2.269, 22.439], [10.164, 4.024, 22.808], [10.118, 2.275, 20.854], [2.529, 10.179, 14.66], [7.724, 7.518, 22.863], [1.033, 7.518, 21.336], [8.868, 9.268, 22.438], [2.473, 7.517, 22.862], [10.117, 9.278, 20.852], [10.116, 5.777, 20.852], [3.602, 1.805, 19.089], [2.276, 2.623, 14.992], [4.422, 5.044, 15.235], [1.491, 0.959, 15.852], [2.145, 5.767, 21.049], [6.834, 2.22, 17.865], [6.282, 7.518, 21.338], [8.051, 8.787, 18.186], [6.282, 0.518, 21.337], [6.118, 3.822, 19.245], [7.396, 5.768, 21.052], [10.164, 7.523, 22.808], [10.054, 6.05, 17.512], [3.618, 2.267, 22.44], [4.868, 2.274, 20.855], [4.913, 4.022, 22.81], [4.914, 0.52, 22.81], [4.866, 5.777, 20.854], [3.51, 6.287, 17.781], [4.09, 5.539, 11.576], [0.219, 6.044, 14.034], [0.245, 1.93, 17.167], [8.112, 6.776, 17.19], [1.804, 4.746, 16.297], [2.112, 7.979, 10.268], [9.014, 10.21, 16.917], [10.077, 1.568, 11.191], [4.531, 0.154, 10.778], [9.214, 7.405, 13.83], [9.178, 8.252, 15.838]]}, "structure_after_r2SCAN": {"cell_angstrom": [10.5, 10.5, 28.0], "elements": "O Si O Si O O O Si Si Si Si O O O O O O O Si O O O O O O O O Si Si O O O Si Si Si Si O O O O O Si O Si Si O O Si O O O Si Si Si O O Si O O O O O O O O O O Si Si O O Si O O O Hf Hf O O O O Hf Hf O O Hf O O O Hf Hf O Hf O O O O O O Hf Hf Hf O Hf Hf O O O O O O O O O Hf Hf Hf O O O O Hf Hf O O O Hf O O Hf O Hf Hf O Hf O O O O Hf O O O O O O O O Ce O O Ce O Ce Ce O", "tags": "000111001000100001110011001000101100001100001110000111111100111110111110122111221122221221111121112222111211111111122221222222111121212122122222111111111111", "positions_angstrom": [[5.39, 8.342, 5.768], [2.246, 3.444, 5.851], [2.34, 6.485, 7.835], [1.695, 8.614, 11.642], [9.124, 5.264, 10.603], [1.07, 3.74, 19.063], [1.194, 2.421, 5.134], [0.856, 8.887, 6.35], [7.82, 4.459, 10.021], [4.861, 2.137, 6.466], [2.404, 6.354, 6.206], [0.125, 1.775, 7.459], [8.186, 1.576, 12.893], [1.341, 10.381, 5.912], [5.27, 7.155, 8.083], [6.27, 3.005, 6.478], [5.158, 4.375, 8.326], [3.156, 3.71, 9.932], [0.594, 0.526, 10.439], [5.979, 7.115, 12.291], [3.773, 2.955, 5.559], [7.704, 4.504, 8.362], [10.143, 3.046, 13.967], [5.113, 2.141, 10.363], [3.962, 6.274, 5.838], [1.108, 8.76, 7.947], [2.999, 8.4, 12.58], [6.443, 4.4, 7.331], [5.823, 9.786, 6.381], [7.312, 9.922, 5.792], [7.806, 0.355, 10.485], [1.628, 7.661, 5.611], [5.687, 5.548, 11.98], [8.478, 1.623, 11.32], [0.986, 2.712, 8.439], [5.941, 8.342, 8.939], [6.418, 5.698, 6.338], [5.719, 9.681, 8.01], [1.793, 10.267, 11.269], [6.349, 7.792, 16.373], [4.353, 1.982, 8.017], [0.433, 1.247, 5.955], [5.031, 0.62, 5.908], [8.786, 10.09, 6.345], [9.037, 1.905, 14.287], [4.991, 8.755, 10.171], [0.307, 8.213, 12.264], [1.553, 7.498, 8.849], [9.752, 8.802, 6.082], [9.444, 0.815, 5.493], [1.853, 4.984, 5.516], [2.786, 4.558, 11.3], [0.109, 5.292, 9.943], [6.132, 8.48, 13.167], [10.104, 9.798, 9.951], [2.364, 3.744, 12.601], [3.271, 8.617, 14.176], [5.65, 9.897, 12.444], [0.121, 3.906, 9.086], [8.699, 10.322, 7.96], [7.546, 8.448, 9.379], [6.509, 5.185, 10.61], [6.232, 4.565, 13.131], [0.166, 6.671, 9.112], [1.474, 1.536, 9.49], [2.088, 3.343, 7.45], [1.42, 5.358, 10.881], [8.529, 9.792, 9.465], [4.479, 3.122, 9.192], [7.945, 2.937, 10.549], [7.656, 8.58, 13.584], [5.295, 6.881, 6.481], [4.191, 8.684, 17.521], [7.92, 0.218, 22.708], [7.592, 8.968, 20.894], [2.436, 8.922, 18.373], [6.226, 9.048, 17.897], [6.313, 5.305, 16.917], [10.361, 0.223, 22.657], [5.063, 8.974, 20.698], [1.245, 9.56, 16.961], [6.65, 4.251, 15.077], [1.23, 3.718, 21.183], [2.669, 3.717, 22.71], [5.11, 7.223, 22.656], [9.066, 5.468, 22.283], [7.126, 0.027, 16.69], [7.92, 3.718, 22.712], [2.343, 1.968, 20.895], [3.66, 3.353, 16.236], [4.573, 6.845, 16.061], [8.696, 0.944, 18.475], [1.565, 5.386, 18.033], [4.928, 8.366, 14.308], [2.67, 0.217, 22.709], [2.845, 7.448, 15.188], [9.866, 0.618, 14.881], [3.727, 3.56, 18.32], [7.592, 1.969, 20.896], [3.814, 5.467, 22.284], [3.815, 8.966, 22.283], [6.48, 3.72, 21.184], [7.893, 2.539, 15.266], [9.982, 2.491, 18.539], [5.288, 5.214, 18.652], [2.342, 8.968, 20.895], [5.627, 2.783, 16.301], [6.252, 7.054, 19.006], [1.594, 7.233, 19.002], [8.109, 5.641, 15.033], [5.677, 0.586, 18.728], [8.501, 3.436, 17.746], [3.336, 1.346, 16.988], [2.403, 0.248, 19.214], [1.244, 4.093, 14.23], [1.229, 0.218, 21.184], [9.066, 1.969, 22.285], [10.361, 3.723, 22.653], [10.315, 1.975, 20.699], [2.741, 10.072, 14.535], [7.921, 7.218, 22.709], [1.23, 7.218, 21.181], [9.065, 8.968, 22.284], [2.67, 7.217, 22.707], [10.314, 8.977, 20.698], [10.313, 5.477, 20.698], [3.866, 1.605, 18.95], [2.428, 2.449, 14.888], [4.56, 4.953, 15.181], [1.767, 0.776, 15.828], [2.342, 5.467, 20.895], [7.051, 1.981, 17.576], [6.479, 7.218, 21.183], [8.248, 8.543, 18.089], [6.479, 0.218, 21.183], [6.268, 3.501, 19.07], [7.592, 5.467, 20.897], [10.361, 7.223, 22.654], [10.267, 5.782, 17.458], [3.815, 1.967, 22.285], [5.065, 1.974, 20.701], [5.11, 3.722, 22.656], [5.111, 0.22, 22.655], [5.063, 5.477, 20.7], [3.674, 6.035, 17.683], [4.1, 5.448, 11.621], [0.455, 5.855, 13.871], [0.424, 1.633, 17.094], [8.32, 6.492, 17.15], [1.92, 4.561, 16.19], [2.206, 7.973, 10.215], [9.29, 9.952, 16.816], [10.101, 1.534, 11.202], [4.532, 0.142, 10.941], [9.4, 7.192, 13.779], [9.429, 7.99, 15.76]]}, "run_times": ["melt and quench of 2 cells with the learned potential PET-MAD, 64 runs (156 atoms): 2,606 to 5,207 s each on 4 vCPUs (AMD EPYC, Intel Xeon).", "r²SCAN relaxation, 128 runs (156 atoms): 310 to 4,120 s each on 16 vCPUs (AMD EPYC, Intel Xeon).", "HSE06 single point, 4 runs (156 atoms): 414 to 1,351 s each on 16 vCPUs (AMD EPYC)."]}